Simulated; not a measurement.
{"formula": "BaRhAsO6", "space_group": "P312", "property": "band gap and magnetic moments under pressure", "method": {"name": "r²SCAN, from cells of slightly less and more volume with the shape and atoms relaxed, at 0 K", "program": "dft", "known_error": "In our tests of r²SCAN on nine mostly stiff crystals without moments, the gap's dE/d ln V was on average 1.0 eV from the measured one and its dE/dP 7 meV per GPa, though a soft crystal's error per GPa can be many times that, and those tests say nothing of a magnet's slopes."}, "notes": ["The remaining notes are on the crystal's structure and ground state.", "r²SCAN can choose the wrong magnetic order, or give one to a crystal that really has none."], "caution": "Some of these results are doubtful; see the notes after them.", "values": {"gap_slope_with_pressure_meV_per_GPa": -0.5, "gap_slope_with_log_volume_eV": 0.05, "least_direct_gap_slope_with_log_volume_eV": -0.44, "log_moment_slope_with_log_volume": 0.04, "hydrostatic_bulk_modulus_GPa": 100}, "structure": {"cell": {"a": 5.068, "c": 5.78}, "sites": [["Ba", "1a", 0, 0, 0], ["Rh", "1d", "1/3", "2/3", 0.5], ["As", "1f", "2/3", "1/3", 0.5], ["O", "6l", 0.3978, 0.016, 0.315]], "relaxed_in": "r²SCAN", "starting_structure": "a calculated one from the Alexandria database"}, "ground_state": {"method": "r²SCAN", "program": "dft", "energy_above_hull_meV_per_atom": 96, "band_gap_eV": 0.48, "magnetic_order": "antiferromagnetic"}, "notes_on_the_results": {"notes": ["With 2% less and more volume (steps of 0.02 in ln V), and the shape and atoms relaxed, in the same magnetic order, the pressure changes by +2.09 and −1.91 GPa, which is a bulk modulus of 100 GPa. Each 1% of volume changes a by 0.20% and c by 0.61%.", "The r²SCAN gap changes by 0 meV when squeezed and by +2 meV when stretched, so dE/d ln V is 0.05 eV and dE/dP is −0.5 meV per GPa. The two sides differ, so that slope is rough.", "The least direct gap changes by +10 meV when squeezed and by −8 meV when stretched, so its dE/d ln V is −0.44 eV and its dE/dP is 4.4 meV per GPa.", "The integral of the spin density's size, which is 0.22 μB per atom, changes by −0.07% when squeezed and by +0.07% when stretched, so d ln m/d ln V is 0.04.", "A slope of under 1 eV in the volume is within the method's error, so even its sign is unsure.", "The remaining notes are on the crystal's structure and ground state.", "Without a U, the gap in r²SCAN of a compound with moments on an open d shell can be several times too narrow.", "The ground state leaves out spin–orbit coupling, which is strong on Rh, and can change or remove the moments, and with them the order and any gap."]}, "run_times": {"this_property": ["r²SCAN relaxation in a fixed cell, 7 runs (18 atoms, 150 k-points, spin-polarised): from 44 s (3 steps) to 72 s (5 steps) on 16 vCPUs (AMD EPYC), summing to 7.2 min.", "r²SCAN single point with band energies, 3 runs (18 atoms, 150 k-points, bands at 48 k-points, spin-polarised): 28 to 34 s each on 16 vCPUs (AMD EPYC), summing to 94 s.", "Together these used 2.4 vCPU-hours."]}}